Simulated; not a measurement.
{"material": "amorphous Y₀.₇B₀.₃O₁.₅ on GaN", "family": "amorphous insulators on GaN and silicon carbide", "design": {"channel": "GaN", "host": "Y", "guest": "B", "share": 0.3, "nitrogen": 0}, "what": "one periodic stack of amorphous Y₀.₇B₀.₃O₁.₅ and GaN(0001), with two interfaces", "formula": "Ga120Y31B13H18N120O75", "method": "Quenched from the melt with the learned potential PET-MAD, and partly relaxed in r²SCAN with the channel's inner planes held. The barriers use this stack's line-up, HSE06 edges for the channel, and dielectric-dependent PBE0 edges for the vibrating glass. The channel is two mirrored halves, whose backs are capped with hydrogen and face each other across a gap.", "check_against_measurements": {"summary": "Barriers for holes were compared with 18 photoemission values from three groups, mostly of simple oxides on GaN. A change of insulator within one group's values was 0.63 eV off, against 1.03 eV for predicting no change, but among the metal oxides alone it was hardly better than predicting no change. Barriers for electrons failed the same check (1.6 eV off, no better than no change), and oxynitrides, the interface's own dipole and the other properties are unchecked.", "properties": {"barrier for holes": {"bar": "missed, with an error in a change of 0.63 eV, where 0.5 was allowed and predicting no change gives 1.03", "least_change_taken_as_resolved": "0.65 eV"}}, "failed": {"barrier for electrons": "an error in a change of 1.63 eV, against a bar of 0.50 and 1.60 for predicting no change"}}, "known_limit": "Against 12 measured cases on GaN and SiC, ten of this method's conduction edges were within about 0.8 eV, as often high as low. MgO's was about 3 eV too low, and that of an oxide of Al and Ti 1.5 eV too high. So a change in the barrier for electrons between insulators was no better than predicting none.", "caveats": ["By our own rule, a cell is partly crystallised if its cations' strongest Bragg peak is over half a perfect crystal's. Glassy ones have 0.15 to 0.4 of it, and some lie between.", "The hybrid's gaps of these glasses can miss those of real films by about 2 eV either way. Silica's is 9.9 eV against a measured 8.9 (Afanas'ev and Stesmans, 2000), and MgO's barriers on GaN are 2.3 eV for holes and 0.1 for electrons, against a measured 1.2 and 2.8 (Supardan and colleagues, 2019)."], "quench_ps": 13.8, "partly_crystallised": false, "strongest_bragg_peak_of_the_cations": 0.221, "barriers_ev": {"electrons": 2.601, "holes": 0.738}, "r2scan_gap_at_one_k_point_ev": 2.053, "largest_force_left_ev_angstrom": 0.157, "structure_from_learned_potential": {"lattice_angstrom": [[9.567, 5.524, 0.0], [-9.567, 5.524, 0.0], [0.0, 0.0, 46.907]], "sites_fractional": [["Ga", 0.0026, 0.4941, 0.5967], ["Ga", 0.1789, 0.8362, 0.5971], ["Ga", 0.0092, 0.0022, 0.5974], ["Ga", 0.169, 0.3367, 0.6015], ["Ga", 0.3461, 0.6709, 0.6006], ["Ga", 0.3315, 0.1646, 0.5979], ["Ga", 0.5079, 0.502, 0.5999], ["Ga", 0.6788, 0.8308, 0.5983], ["Ga", 0.5029, 0.9997, 0.5967], ["Ga", 0.6734, 0.334, 0.59], ["Ga", 0.8429, 0.6676, 0.5961], ["Ga", 0.8361, 0.161, 0.6012], ["N", 0.1742, 0.6655, 0.5854], ["N", 0.3389, 0.0038, 0.5835], ["N", 0.1725, 0.1742, 0.5844], ["N", 0.3394, 0.5003, 0.5861], ["N", 0.5109, 0.8363, 0.5847], ["N", 0.5026, 0.3312, 0.5855], ["N", 0.672, 0.6623, 0.5838], ["N", 0.8412, 0.0, 0.5847], ["N", 0.6713, 0.1653, 0.5846], ["N", 0.8387, 0.4988, 0.5821], ["N", 0.0112, 0.8357, 0.5838], ["N", 0.0009, 0.3265, 0.5847], ["Ga", 0.1684, 0.6666, 0.5433], ["Ga", 0.3336, 0.0005, 0.5422], ["Ga", 0.1669, 0.1686, 0.5431], ["Ga", 0.3332, 0.4997, 0.5441], ["Ga", 0.5011, 0.8325, 0.5431], ["Ga", 0.4983, 0.3334, 0.5424], ["Ga", 0.6666, 0.6661, 0.5427], ["Ga", 0.8343, 0.0002, 0.5433], ["Ga", 0.6678, 0.1644, 0.5421], ["Ga", 0.8357, 0.5016, 0.541], ["Ga", 0.0019, 0.8344, 0.5425], ["Ga", 0.0003, 0.3312, 0.5434], ["N", 0.0, 0.5, 0.5291], ["N", 0.1667, 0.8333, 0.5291], ["N", 0.0, 0.0, 0.5291], ["N", 0.1667, 0.3333, 0.5291], ["N", 0.3333, 0.6667, 0.5291], ["N", 0.3333, 0.1667, 0.5291], ["N", 0.5, 0.5, 0.5291], ["N", 0.6667, 0.8333, 0.5291], ["N", 0.5, 0.0, 0.5291], ["N", 0.6667, 0.3333, 0.5291], ["N", 0.8333, 0.6667, 0.5291], ["N", 0.8333, 0.1667, 0.5291], ["Ga", 0.0, 0.5, 0.4874], ["Ga", 0.1667, 0.8333, 0.4874], ["Ga", 0.0, 0.0, 0.4874], ["Ga", 0.1667, 0.3333, 0.4874], ["Ga", 0.3333, 0.6667, 0.4874], ["Ga", 0.3333, 0.1667, 0.4874], ["Ga", 0.5, 0.5, 0.4874], ["Ga", 0.6667, 0.8333, 0.4874], ["Ga", 0.5, 0.0, 0.4874], ["Ga", 0.6667, 0.3333, 0.4874], ["Ga", 0.8333, 0.6667, 0.4874], ["Ga", 0.8333, 0.1667, 0.4874], ["N", 0.1667, 0.6667, 0.4738], ["N", 0.3333, 1.0, 0.4738], ["N", 0.1667, 0.1667, 0.4738], ["N", 0.3333, 0.5, 0.4738], ["N", 0.5, 0.8333, 0.4738], ["N", 0.5, 0.3333, 0.4738], ["N", 0.6667, 0.6667, 0.4738], ["N", 0.8333, 1.0, 0.4738], ["N", 0.6667, 0.1667, 0.4738], ["N", 0.8333, 0.5, 0.4738], ["N", 0.0, 0.8333, 0.4738], ["N", 1.0, 0.3333, 0.4738], ["Ga", 0.1667, 0.6667, 0.432], ["Ga", 0.3333, 1.0, 0.432], ["Ga", 0.1667, 0.1667, 0.432], ["Ga", 0.3333, 0.5, 0.432], ["Ga", 0.5, 0.8333, 0.432], ["Ga", 0.5, 0.3333, 0.432], ["Ga", 0.6667, 0.6667, 0.432], ["Ga", 0.8333, 1.0, 0.432], ["Ga", 0.6667, 0.1667, 0.432], ["Ga", 0.8333, 0.5, 0.432], ["Ga", 0.0, 0.8333, 0.432], ["Ga", 1.0, 0.3333, 0.432], ["N", 0.0, 0.5, 0.4184], ["N", 0.1667, 0.8333, 0.4184], ["N", 0.0, 0.0, 0.4184], ["N", 0.1667, 0.3333, 0.4184], ["N", 0.3333, 0.6667, 0.4184], ["N", 0.3333, 0.1667, 0.4184], ["N", 0.5, 0.5, 0.4184], ["N", 0.6667, 0.8333, 0.4184], ["N", 0.5, 0.0, 0.4184], ["N", 0.6667, 0.3333, 0.4184], ["N", 0.8333, 0.6667, 0.4184], ["N", 0.8333, 0.1667, 0.4184], ["Ga", 0.0, 0.5, 0.3767], ["Ga", 0.1667, 0.8333, 0.3767], ["Ga", 0.0, 0.0, 0.3767], ["Ga", 0.1667, 0.3333, 0.3767], ["Ga", 0.3333, 0.6667, 0.3767], ["Ga", 0.3333, 0.1667, 0.3767], ["Ga", 0.5, 0.5, 0.3767], ["Ga", 0.6667, 0.8333, 0.3767], ["Ga", 0.5, 0.0, 0.3767], ["Ga", 0.6667, 0.3333, 0.3767], ["Ga", 0.8333, 0.6667, 0.3767], ["Ga", 0.8333, 0.1667, 0.3767], ["N", 0.1667, 0.6667, 0.363], ["N", 0.3333, 1.0, 0.363], ["N", 0.1667, 0.1667, 0.363], ["N", 0.3333, 0.5, 0.363], ["N", 0.5, 0.8333, 0.363], ["N", 0.5, 0.3333, 0.363], ["N", 0.6667, 0.6667, 0.363], ["N", 0.8333, 1.0, 0.363], ["N", 0.6667, 0.1667, 0.363], ["N", 0.8333, 0.5, 0.363], ["N", 0.0, 0.8333, 0.363], ["N", 1.0, 0.3333, 0.363], ["H", 0.3333, 1.0, 0.3413], ["H", 0.1667, 0.1667, 0.3413], ["H", 0.3333, 0.5, 0.3413], ["H", 0.5, 0.8333, 0.3413], ["H", 0.6667, 0.6667, 0.3413], ["H", 0.6667, 0.1667, 0.3413], ["H", 0.8333, 0.5, 0.3413], ["H", 0.0, 0.8333, 0.3413], ["H", 1.0, 0.3333, 0.3413], ["Ga", 0.0001, 0.4963, 0.0024], ["Ga", 0.1663, 0.8292, 0.0009], ["Ga", 0.9961, 0.9948, 0.9972], ["Ga", 0.1657, 0.333, 0.0038], ["Ga", 0.3349, 0.6635, 0.0015], ["Ga", 0.3326, 0.1658, 0.0068], ["Ga", 0.4958, 0.4942, 0.0], ["Ga", 0.662, 0.8303, 0.9972], ["Ga", 0.4956, 0.9943, 0.9974], ["Ga", 0.6665, 0.3292, 0.9963], ["Ga", 0.8333, 0.6614, 0.999], ["Ga", 0.8306, 0.1594, 0.9985], ["N", 0.1684, 0.6643, 0.0144], ["N", 0.3296, 0.9972, 0.0139], ["N", 0.1625, 0.1619, 0.0134], ["N", 0.3342, 0.4979, 0.0166], ["N", 0.4995, 0.8314, 0.0138], ["N", 0.5015, 0.3307, 0.0136], ["N", 0.6664, 0.6628, 0.0111], ["N", 0.8313, 0.9938, 0.0129], ["N", 0.6634, 0.1619, 0.0117], ["N", 0.8309, 0.4955, 0.0136], ["N", 0.9976, 0.8299, 0.0131], ["N", 0.9948, 0.328, 0.0144], ["Ga", 0.1675, 0.6663, 0.0559], ["Ga", 0.3335, 0.998, 0.056], ["Ga", 0.1643, 0.1652, 0.056], ["Ga", 0.3342, 0.5007, 0.0567], ["Ga", 0.5008, 0.8335, 0.0549], ["Ga", 0.5025, 0.335, 0.0557], ["Ga", 0.6671, 0.6673, 0.0542], ["Ga", 0.8328, 0.999, 0.0544], ["Ga", 0.6663, 0.1662, 0.0539], ["Ga", 0.8323, 0.4994, 0.0551], ["Ga", 0.9991, 0.8331, 0.0548], ["Ga", 0.9982, 0.3322, 0.0559], ["N", 0.0, 0.5, 0.069], ["N", 0.1667, 0.8333, 0.069], ["N", 0.0, 0.0, 0.069], ["N", 0.1667, 0.3333, 0.069], ["N", 0.3333, 0.6667, 0.069], ["N", 0.3333, 0.1667, 0.069], ["N", 0.5, 0.5, 0.069], ["N", 0.6667, 0.8333, 0.069], ["N", 0.5, 0.0, 0.069], ["N", 0.6667, 0.3333, 0.069], ["N", 0.8333, 0.6667, 0.069], ["N", 0.8333, 0.1667, 0.069], ["Ga", 0.0, 0.5, 0.1107], ["Ga", 0.1667, 0.8333, 0.1107], ["Ga", 0.0, 0.0, 0.1107], ["Ga", 0.1667, 0.3333, 0.1107], ["Ga", 0.3333, 0.6667, 0.1107], ["Ga", 0.3333, 0.1667, 0.1107], ["Ga", 0.5, 0.5, 0.1107], ["Ga", 0.6667, 0.8333, 0.1107], ["Ga", 0.5, 0.0, 0.1107], ["Ga", 0.6667, 0.3333, 0.1107], ["Ga", 0.8333, 0.6667, 0.1107], ["Ga", 0.8333, 0.1667, 0.1107], ["N", 0.1667, 0.6667, 0.1244], ["N", 0.3333, 1.0, 0.1244], ["N", 0.1667, 0.1667, 0.1244], ["N", 0.3333, 0.5, 0.1244], ["N", 0.5, 0.8333, 0.1244], ["N", 0.5, 0.3333, 0.1244], ["N", 0.6667, 0.6667, 0.1244], ["N", 0.8333, 1.0, 0.1244], ["N", 0.6667, 0.1667, 0.1244], ["N", 0.8333, 0.5, 0.1244], ["N", 0.0, 0.8333, 0.1244], ["N", 1.0, 0.3333, 0.1244], ["Ga", 0.1667, 0.6667, 0.1661], ["Ga", 0.3333, 1.0, 0.1661], ["Ga", 0.1667, 0.1667, 0.1661], ["Ga", 0.3333, 0.5, 0.1661], ["Ga", 0.5, 0.8333, 0.1661], ["Ga", 0.5, 0.3333, 0.1661], ["Ga", 0.6667, 0.6667, 0.1661], ["Ga", 0.8333, 1.0, 0.1661], ["Ga", 0.6667, 0.1667, 0.1661], ["Ga", 0.8333, 0.5, 0.1661], ["Ga", 0.0, 0.8333, 0.1661], ["Ga", 1.0, 0.3333, 0.1661], ["N", 0.0, 0.5, 0.1798], ["N", 0.1667, 0.8333, 0.1798], ["N", 0.0, 0.0, 0.1798], ["N", 0.1667, 0.3333, 0.1798], ["N", 0.3333, 0.6667, 0.1798], ["N", 0.3333, 0.1667, 0.1798], ["N", 0.5, 0.5, 0.1798], ["N", 0.6667, 0.8333, 0.1798], ["N", 0.5, 0.0, 0.1798], ["N", 0.6667, 0.3333, 0.1798], ["N", 0.8333, 0.6667, 0.1798], ["N", 0.8333, 0.1667, 0.1798], ["Ga", 0.0, 0.5, 0.2215], ["Ga", 0.1667, 0.8333, 0.2215], ["Ga", 0.0, 0.0, 0.2215], ["Ga", 0.1667, 0.3333, 0.2215], ["Ga", 0.3333, 0.6667, 0.2215], ["Ga", 0.3333, 0.1667, 0.2215], ["Ga", 0.5, 0.5, 0.2215], ["Ga", 0.6667, 0.8333, 0.2215], ["Ga", 0.5, 0.0, 0.2215], ["Ga", 0.6667, 0.3333, 0.2215], ["Ga", 0.8333, 0.6667, 0.2215], ["Ga", 0.8333, 0.1667, 0.2215], ["N", 0.1667, 0.6667, 0.2351], ["N", 0.3333, 1.0, 0.2351], ["N", 0.1667, 0.1667, 0.2351], ["N", 0.3333, 0.5, 0.2351], ["N", 0.5, 0.8333, 0.2351], ["N", 0.5, 0.3333, 0.2351], ["N", 0.6667, 0.6667, 0.2351], ["N", 0.8333, 1.0, 0.2351], ["N", 0.6667, 0.1667, 0.2351], ["N", 0.8333, 0.5, 0.2351], ["N", 0.0, 0.8333, 0.2351], ["N", 1.0, 0.3333, 0.2351], ["H", 0.3333, 1.0, 0.2569], ["H", 0.1667, 0.1667, 0.2569], ["H", 0.3333, 0.5, 0.2569], ["H", 0.5, 0.8333, 0.2569], ["H", 0.6667, 0.6667, 0.2569], ["H", 0.6667, 0.1667, 0.2569], ["H", 0.8333, 0.5, 0.2569], ["H", 0.0, 0.8333, 0.2569], ["H", 1.0, 0.3333, 0.2569], ["O", 0.8766, 0.6481, 0.958], ["O", 0.6503, 0.8408, 0.9586], ["O", 0.4753, 0.1859, 0.707], ["Y", 0.5915, 0.8834, 0.6625], ["B", 0.4742, 0.4619, 0.8845], ["Y", 0.529, 0.3026, 0.8457], ["O", 0.3252, 0.9433, 0.7474], ["O", 0.0766, 0.945, 0.7221], ["Y", 0.5895, 0.4371, 0.7724], ["O", 0.9794, 0.4765, 0.6347], ["O", 0.5309, 0.144, 0.8752], ["O", 0.786, 0.4023, 0.763], ["B", 0.9285, 0.1532, 0.8208], ["B", 0.3828, 0.5473, 0.773], ["O", 0.5857, 0.4436, 0.8882], ["O", 0.8858, 0.8373, 0.9047], ["O", 0.4835, 0.9939, 0.6362], ["Y", 0.7429, 0.2406, 0.8027], ["Y", 0.316, 0.992, 0.8733], ["O", 0.4339, 0.4631, 0.9627], ["O", 0.8373, 0.2567, 0.7057], ["O", 0.6649, 0.0985, 0.7584], ["O", 0.2523, 0.6729, 0.8113], ["O", 0.8962, 0.7545, 0.8011], ["Y", 0.5037, 0.3037, 0.6696], ["O", 0.5246, 0.7087, 0.841], ["O", 0.8634, 0.165, 0.9604], ["B", 0.3258, 0.4891, 0.9618], ["B", 0.3598, 0.907, 0.651], ["B", 0.9158, 0.509, 0.7734], ["O", 0.5193, 0.4887, 0.6394], ["O", 0.3097, 0.1467, 0.638], ["O", 0.7968, 0.8931, 0.7539], ["Y", 0.3229, 0.5461, 0.8362], ["O", 0.1875, 0.3804, 0.9657], ["O", 0.2016, 0.8217, 0.903], ["Y", 0.264, 0.1726, 0.7207], ["Y", 0.8475, 0.1019, 0.7353], ["B", 0.1751, 0.0596, 0.649], ["O", 0.0308, 0.5267, 0.6905], ["O", 0.6489, 0.9847, 0.9067], ["O", 0.0057, 0.9921, 0.9584], ["Y", 0.8584, 0.5784, 0.8348], ["Y", 0.2563, 0.7327, 0.7641], ["B", 0.1915, 0.7475, 0.8194], ["O", 0.336, 0.586, 0.75], ["O", 0.4548, 0.5554, 0.9004], ["O", 0.5278, 0.6087, 0.7768], ["O", 0.3024, 0.6461, 0.9047], ["O", 0.1257, 0.74, 0.8452], ["O", 0.1647, 0.3574, 0.6408], ["O", 0.0075, 0.5279, 0.9617], ["O", 0.0416, 0.1405, 0.8305], ["Y", 0.0082, 0.3399, 0.9356], ["Y", 0.5014, 0.016, 0.719], ["O", 0.5029, 0.8542, 0.7597], ["O", 0.6625, 0.3499, 0.9586], ["Y", 0.0914, 0.912, 0.9261], ["O", 0.5543, 0.6813, 0.6871], ["O", 0.9272, 0.1885, 0.7922], ["O", 0.0816, 0.2029, 0.7362], ["O", 0.169, 0.0245, 0.6779], ["Y", 0.7311, 0.6646, 0.665], ["Y", 0.8206, 0.9837, 0.93], ["O", 0.0056, 0.6113, 0.7545], ["Y", 0.9641, 0.3199, 0.6648], ["Y", 0.3606, 0.5127, 0.6647], ["Y", 0.7429, 0.473, 0.9224], ["B", 0.8776, 0.7579, 0.8815], ["O", 0.3477, 0.6255, 0.9626], ["O", 0.5532, 0.2595, 0.8001], ["O", 0.9462, 0.1746, 0.9019], ["O", 0.3659, 0.2631, 0.7619], ["O", 0.9587, 0.79, 0.6838], ["Y", 0.6003, 0.7391, 0.7342], ["Y", 0.6807, 0.733, 0.8153], ["Y", 0.0657, 0.936, 0.8239], ["O", 0.7506, 0.3489, 0.8451], ["O", 0.8701, 0.6595, 0.6333], ["O", 0.3009, 0.0866, 0.8333], ["Y", 0.8408, 0.453, 0.7155], ["O", 0.6485, 0.5216, 0.8192], ["O", 0.187, 0.0725, 0.8921], ["O", 0.7283, 0.6132, 0.7402], ["O", 0.2982, 0.4509, 0.7931], ["O", 0.7153, 0.4665, 0.6805], ["O", 0.3772, 0.3863, 0.8628], ["O", 0.6618, 0.95, 0.7064], ["O", 0.8629, 0.7881, 0.8537], ["Y", 0.932, 0.8024, 0.7559], ["O", 0.1225, 0.7794, 0.9623], ["O", 0.8954, 0.6414, 0.8855], ["O", 0.8207, 0.1361, 0.8376], ["O", 0.3881, 0.6931, 0.6387], ["O", 0.3575, 0.3457, 0.6901], ["B", 0.0038, 0.6509, 0.96], ["O", 0.939, 0.4955, 0.8011], ["Y", 0.0958, 0.6022, 0.8854], ["Y", 0.0404, 0.6662, 0.6589], ["B", 0.0598, 0.9142, 0.6943], ["Y", 0.4711, 0.8299, 0.9327], ["O", 0.7073, 0.818, 0.6363], ["B", 0.3203, 0.5329, 0.9054], ["Y", 0.1466, 0.2303, 0.7796], ["O", 0.229, 0.8454, 0.6373], ["O", 0.1343, 0.4506, 0.8614], ["O", 0.436, 0.9526, 0.9615], ["O", 0.3791, 0.887, 0.6789], ["O", 0.119, 0.0232, 0.7823], ["O", 0.8099, 0.1425, 0.6395], ["B", 0.5667, 0.9803, 0.7741], ["Y", 0.1358, 0.2411, 0.877], ["O", 0.886, 0.4013, 0.9063], ["Y", 0.7501, 0.1828, 0.8797], ["Y", 0.3554, 0.0712, 0.7871], ["O", 0.1932, 0.8396, 0.7996], ["O", 0.2156, 0.4022, 0.912], ["O", 0.054, 0.0072, 0.6351], ["O", 0.532, 0.0054, 0.8]]}, "structure_after_r2scan": {"lattice_angstrom": [[9.567, 5.524, 0.0], [-9.567, 5.524, 0.0], [0.0, 0.0, 46.907]], "sites_fractional": [["Ga", 0.0011, 0.4963, 0.5969], ["Ga", 0.1758, 0.8369, 0.5969], ["Ga", 0.0062, 0.0027, 0.5977], ["Ga", 0.1649, 0.3371, 0.6017], ["Ga", 0.3416, 0.6713, 0.6007], ["Ga", 0.3282, 0.1647, 0.5982], ["Ga", 0.5042, 0.5028, 0.6004], ["Ga", 0.6751, 0.8326, 0.5991], ["Ga", 0.4999, 0.0002, 0.5968], ["Ga", 0.6715, 0.3347, 0.5906], ["Ga", 0.8383, 0.6675, 0.5966], ["Ga", 0.8336, 0.1637, 0.601], ["N", 0.172, 0.6672, 0.5851], ["N", 0.3362, 0.0047, 0.5835], ["N", 0.1697, 0.1744, 0.5846], ["N", 0.3364, 0.5011, 0.5863], ["N", 0.5075, 0.8367, 0.5849], ["N", 0.5002, 0.332, 0.5861], ["N", 0.6686, 0.664, 0.5843], ["N", 0.8386, 0.001, 0.5851], ["N", 0.6678, 0.1654, 0.5844], ["N", 0.8366, 0.5001, 0.5824], ["N", 0.0076, 0.8355, 0.5841], ["N", 0.9989, 0.3289, 0.5846], ["Ga", 0.1682, 0.6668, 0.5433], ["Ga", 0.3334, 0.0007, 0.5423], ["Ga", 0.1665, 0.1687, 0.5433], ["Ga", 0.3328, 0.4998, 0.5443], ["Ga", 0.5008, 0.8326, 0.5434], ["Ga", 0.4979, 0.3336, 0.5427], ["Ga", 0.6662, 0.6664, 0.5431], ["Ga", 0.8339, 0.0002, 0.5435], ["Ga", 0.6674, 0.1645, 0.5422], ["Ga", 0.8355, 0.5018, 0.5413], ["Ga", 0.0013, 0.8342, 0.5427], ["Ga", 0.0002, 0.3318, 0.5434], ["N", 0.0, 0.5, 0.5291], ["N", 0.1667, 0.8333, 0.5291], ["N", 0.0, 0.0, 0.5291], ["N", 0.1667, 0.3333, 0.5291], ["N", 0.3333, 0.6667, 0.5291], ["N", 0.3333, 0.1667, 0.5291], ["N", 0.5, 0.5, 0.5291], ["N", 0.6667, 0.8333, 0.5291], ["N", 0.5, 0.0, 0.5291], ["N", 0.6667, 0.3333, 0.5291], ["N", 0.8333, 0.6667, 0.5291], ["N", 0.8333, 0.1667, 0.5291], ["Ga", 0.0, 0.5, 0.4874], ["Ga", 0.1667, 0.8333, 0.4874], ["Ga", 0.0, 0.0, 0.4874], ["Ga", 0.1667, 0.3333, 0.4874], ["Ga", 0.3333, 0.6667, 0.4874], ["Ga", 0.3333, 0.1667, 0.4874], ["Ga", 0.5, 0.5, 0.4874], ["Ga", 0.6667, 0.8333, 0.4874], ["Ga", 0.5, 0.0, 0.4874], ["Ga", 0.6667, 0.3333, 0.4874], ["Ga", 0.8333, 0.6667, 0.4874], ["Ga", 0.8333, 0.1667, 0.4874], ["N", 0.1667, 0.6667, 0.4738], ["N", 0.3333, 1.0, 0.4738], ["N", 0.1667, 0.1667, 0.4738], ["N", 0.3333, 0.5, 0.4738], ["N", 0.5, 0.8333, 0.4738], ["N", 0.5, 0.3333, 0.4738], ["N", 0.6667, 0.6667, 0.4738], ["N", 0.8333, 1.0, 0.4738], ["N", 0.6667, 0.1667, 0.4738], ["N", 0.8333, 0.5, 0.4738], ["N", 0.0, 0.8333, 0.4738], ["N", 1.0, 0.3333, 0.4738], ["Ga", 0.1667, 0.6667, 0.432], ["Ga", 0.3333, 1.0, 0.432], ["Ga", 0.1667, 0.1667, 0.432], ["Ga", 0.3333, 0.5, 0.432], ["Ga", 0.5, 0.8333, 0.432], ["Ga", 0.5, 0.3333, 0.432], ["Ga", 0.6667, 0.6667, 0.432], ["Ga", 0.8333, 1.0, 0.432], ["Ga", 0.6667, 0.1667, 0.432], ["Ga", 0.8333, 0.5, 0.432], ["Ga", 0.0, 0.8333, 0.432], ["Ga", 1.0, 0.3333, 0.432], ["N", 0.0, 0.5, 0.4184], ["N", 0.1667, 0.8333, 0.4184], ["N", 0.0, 0.0, 0.4184], ["N", 0.1667, 0.3333, 0.4184], ["N", 0.3333, 0.6667, 0.4184], ["N", 0.3333, 0.1667, 0.4184], ["N", 0.5, 0.5, 0.4184], ["N", 0.6667, 0.8333, 0.4184], ["N", 0.5, 0.0, 0.4184], ["N", 0.6667, 0.3333, 0.4184], ["N", 0.8333, 0.6667, 0.4184], ["N", 0.8333, 0.1667, 0.4184], ["Ga", 0.0, 0.5, 0.3767], ["Ga", 0.1667, 0.8333, 0.3767], ["Ga", 0.0, 0.0, 0.3767], ["Ga", 0.1667, 0.3333, 0.3767], ["Ga", 0.3333, 0.6667, 0.3767], ["Ga", 0.3333, 0.1667, 0.3767], ["Ga", 0.5, 0.5, 0.3767], ["Ga", 0.6667, 0.8333, 0.3767], ["Ga", 0.5, 0.0, 0.3767], ["Ga", 0.6667, 0.3333, 0.3767], ["Ga", 0.8333, 0.6667, 0.3767], ["Ga", 0.8333, 0.1667, 0.3767], ["N", 0.1667, 0.6667, 0.363], ["N", 0.3333, 1.0, 0.363], ["N", 0.1667, 0.1667, 0.363], ["N", 0.3333, 0.5, 0.363], ["N", 0.5, 0.8333, 0.363], ["N", 0.5, 0.3333, 0.363], ["N", 0.6667, 0.6667, 0.363], ["N", 0.8333, 1.0, 0.363], ["N", 0.6667, 0.1667, 0.363], ["N", 0.8333, 0.5, 0.363], ["N", 0.0, 0.8333, 0.363], ["N", 1.0, 0.3333, 0.363], ["H", 0.3333, 1.0, 0.3413], ["H", 0.1667, 0.1667, 0.3413], ["H", 0.3333, 0.5, 0.3413], ["H", 0.5, 0.8333, 0.3413], ["H", 0.6667, 0.6667, 0.3413], ["H", 0.6667, 0.1667, 0.3413], ["H", 0.8333, 0.5, 0.3413], ["H", 0.0, 0.8333, 0.3413], ["H", 1.0, 0.3333, 0.3413], ["Ga", 0.0002, 0.5007, 0.0025], ["Ga", 0.167, 0.8331, 0.0005], ["Ga", 0.9945, 0.998, 0.9973], ["Ga", 0.1648, 0.3364, 0.0033], ["Ga", 0.3354, 0.667, 0.0018], ["Ga", 0.3324, 0.1688, 0.0066], ["Ga", 0.4947, 0.4966, 0.9997], ["Ga", 0.661, 0.8353, 0.9968], ["Ga", 0.4948, 0.9972, 0.9976], ["Ga", 0.6657, 0.3336, 0.9962], ["Ga", 0.8325, 0.6652, 0.999], ["Ga", 0.8312, 0.1653, 0.9984], ["N", 0.1688, 0.6683, 0.0144], ["N", 0.329, 0.0003, 0.014], ["N", 0.1624, 0.1654, 0.0131], ["N", 0.334, 0.5006, 0.0165], ["N", 0.4993, 0.8347, 0.0141], ["N", 0.5008, 0.3341, 0.0137], ["N", 0.6656, 0.6666, 0.0108], ["N", 0.8305, 0.9985, 0.0127], ["N", 0.6629, 0.166, 0.0116], ["N", 0.831, 0.4997, 0.0135], ["N", 0.9975, 0.8332, 0.0131], ["N", 0.9955, 0.3327, 0.0145], ["Ga", 0.1676, 0.667, 0.0558], ["Ga", 0.3333, 0.9984, 0.0559], ["Ga", 0.1641, 0.1657, 0.0558], ["Ga", 0.334, 0.5008, 0.0566], ["Ga", 0.5009, 0.834, 0.055], ["Ga", 0.5024, 0.3354, 0.0556], ["Ga", 0.6669, 0.6678, 0.054], ["Ga", 0.8323, 0.9996, 0.0542], ["Ga", 0.6661, 0.1667, 0.0537], ["Ga", 0.8321, 0.4999, 0.055], ["Ga", 0.999, 0.8334, 0.0547], ["Ga", 0.9982, 0.3328, 0.0558], ["N", 0.0, 0.5, 0.069], ["N", 0.1667, 0.8333, 0.069], ["N", 0.0, 0.0, 0.069], ["N", 0.1667, 0.3333, 0.069], ["N", 0.3333, 0.6667, 0.069], ["N", 0.3333, 0.1667, 0.069], ["N", 0.5, 0.5, 0.069], ["N", 0.6667, 0.8333, 0.069], ["N", 0.5, 0.0, 0.069], ["N", 0.6667, 0.3333, 0.069], ["N", 0.8333, 0.6667, 0.069], ["N", 0.8333, 0.1667, 0.069], ["Ga", 0.0, 0.5, 0.1107], ["Ga", 0.1667, 0.8333, 0.1107], ["Ga", 0.0, 0.0, 0.1107], ["Ga", 0.1667, 0.3333, 0.1107], ["Ga", 0.3333, 0.6667, 0.1107], ["Ga", 0.3333, 0.1667, 0.1107], ["Ga", 0.5, 0.5, 0.1107], ["Ga", 0.6667, 0.8333, 0.1107], ["Ga", 0.5, 0.0, 0.1107], ["Ga", 0.6667, 0.3333, 0.1107], ["Ga", 0.8333, 0.6667, 0.1107], ["Ga", 0.8333, 0.1667, 0.1107], ["N", 0.1667, 0.6667, 0.1244], ["N", 0.3333, 1.0, 0.1244], ["N", 0.1667, 0.1667, 0.1244], ["N", 0.3333, 0.5, 0.1244], ["N", 0.5, 0.8333, 0.1244], ["N", 0.5, 0.3333, 0.1244], ["N", 0.6667, 0.6667, 0.1244], ["N", 0.8333, 1.0, 0.1244], ["N", 0.6667, 0.1667, 0.1244], ["N", 0.8333, 0.5, 0.1244], ["N", 0.0, 0.8333, 0.1244], ["N", 1.0, 0.3333, 0.1244], ["Ga", 0.1667, 0.6667, 0.1661], ["Ga", 0.3333, 1.0, 0.1661], ["Ga", 0.1667, 0.1667, 0.1661], ["Ga", 0.3333, 0.5, 0.1661], ["Ga", 0.5, 0.8333, 0.1661], ["Ga", 0.5, 0.3333, 0.1661], ["Ga", 0.6667, 0.6667, 0.1661], ["Ga", 0.8333, 1.0, 0.1661], ["Ga", 0.6667, 0.1667, 0.1661], ["Ga", 0.8333, 0.5, 0.1661], ["Ga", 0.0, 0.8333, 0.1661], ["Ga", 1.0, 0.3333, 0.1661], ["N", 0.0, 0.5, 0.1798], ["N", 0.1667, 0.8333, 0.1798], ["N", 0.0, 0.0, 0.1798], ["N", 0.1667, 0.3333, 0.1798], ["N", 0.3333, 0.6667, 0.1798], ["N", 0.3333, 0.1667, 0.1798], ["N", 0.5, 0.5, 0.1798], ["N", 0.6667, 0.8333, 0.1798], ["N", 0.5, 0.0, 0.1798], ["N", 0.6667, 0.3333, 0.1798], ["N", 0.8333, 0.6667, 0.1798], ["N", 0.8333, 0.1667, 0.1798], ["Ga", 0.0, 0.5, 0.2215], ["Ga", 0.1667, 0.8333, 0.2215], ["Ga", 0.0, 0.0, 0.2215], ["Ga", 0.1667, 0.3333, 0.2215], ["Ga", 0.3333, 0.6667, 0.2215], ["Ga", 0.3333, 0.1667, 0.2215], ["Ga", 0.5, 0.5, 0.2215], ["Ga", 0.6667, 0.8333, 0.2215], ["Ga", 0.5, 0.0, 0.2215], ["Ga", 0.6667, 0.3333, 0.2215], ["Ga", 0.8333, 0.6667, 0.2215], ["Ga", 0.8333, 0.1667, 0.2215], ["N", 0.1667, 0.6667, 0.2351], ["N", 0.3333, 1.0, 0.2351], ["N", 0.1667, 0.1667, 0.2351], ["N", 0.3333, 0.5, 0.2351], ["N", 0.5, 0.8333, 0.2351], ["N", 0.5, 0.3333, 0.2351], ["N", 0.6667, 0.6667, 0.2351], ["N", 0.8333, 1.0, 0.2351], ["N", 0.6667, 0.1667, 0.2351], ["N", 0.8333, 0.5, 0.2351], ["N", 0.0, 0.8333, 0.2351], ["N", 1.0, 0.3333, 0.2351], ["H", 0.3333, 1.0, 0.2569], ["H", 0.1667, 0.1667, 0.2569], ["H", 0.3333, 0.5, 0.2569], ["H", 0.5, 0.8333, 0.2569], ["H", 0.6667, 0.6667, 0.2569], ["H", 0.6667, 0.1667, 0.2569], ["H", 0.8333, 0.5, 0.2569], ["H", 0.0, 0.8333, 0.2569], ["H", 1.0, 0.3333, 0.2569], ["O", 0.8744, 0.6565, 0.9569], ["O", 0.6454, 0.8514, 0.9585], ["O", 0.4641, 0.1946, 0.7085], ["Y", 0.5726, 0.878, 0.664], ["B", 0.4589, 0.4833, 0.8836], ["Y", 0.514, 0.3215, 0.846], ["O", 0.3032, 0.9594, 0.7474], ["O", 0.0478, 0.9561, 0.7215], ["Y", 0.569, 0.4501, 0.7725], ["O", 0.9803, 0.486, 0.6349], ["O", 0.5174, 0.1683, 0.8773], ["O", 0.766, 0.4182, 0.7627], ["B", 0.9091, 0.1679, 0.8204], ["B", 0.3575, 0.5588, 0.7734], ["O", 0.5716, 0.4685, 0.8884], ["O", 0.859, 0.8487, 0.9051], ["O", 0.4746, 0.9919, 0.6362], ["Y", 0.7264, 0.2586, 0.8028], ["Y", 0.3033, 0.0138, 0.875], ["O", 0.4299, 0.4654, 0.9626], ["O", 0.8244, 0.2598, 0.7057], ["O", 0.6467, 0.112, 0.7586], ["O", 0.2307, 0.6861, 0.812], ["O", 0.8774, 0.7685, 0.8015], ["Y", 0.4883, 0.3043, 0.6705], ["O", 0.5102, 0.7287, 0.84], ["O", 0.8619, 0.1825, 0.9602], ["B", 0.3235, 0.4942, 0.9618], ["B", 0.349, 0.9094, 0.6508], ["B", 0.8952, 0.5251, 0.7733], ["O", 0.5084, 0.4901, 0.64], ["O", 0.3026, 0.1466, 0.6385], ["O", 0.772, 0.9024, 0.7578], ["Y", 0.3088, 0.5639, 0.8362], ["O", 0.1839, 0.3889, 0.9656], ["O", 0.1874, 0.8345, 0.9022], ["Y", 0.2463, 0.1743, 0.7221], ["Y", 0.8299, 0.1088, 0.7368], ["B", 0.1681, 0.0596, 0.6495], ["O", 0.0146, 0.5314, 0.691], ["O", 0.6349, 0.997, 0.9073], ["O", 0.9951, 0.9977, 0.9586], ["Y", 0.8387, 0.5959, 0.8349], ["Y", 0.2342, 0.7477, 0.7646], ["B", 0.1676, 0.7592, 0.8196], ["O", 0.3105, 0.5993, 0.7507], ["O", 0.4341, 0.5779, 0.8982], ["O", 0.5019, 0.6184, 0.7771], ["O", 0.265, 0.6408, 0.9087], ["O", 0.095, 0.7479, 0.8445], ["O", 0.1551, 0.3564, 0.6407], ["O", 0.0057, 0.5365, 0.9625], ["O", 0.0209, 0.1525, 0.8301], ["Y", 0.0048, 0.3576, 0.9346], ["Y", 0.4827, 0.0205, 0.7197], ["O", 0.4807, 0.8692, 0.7605], ["O", 0.6582, 0.3615, 0.9589], ["Y", 0.0633, 0.908, 0.9253], ["O", 0.5375, 0.6828, 0.6878], ["O", 0.9069, 0.2014, 0.7917], ["O", 0.0636, 0.2107, 0.7366], ["O", 0.1606, 0.0238, 0.6784], ["Y", 0.7172, 0.6658, 0.6662], ["Y", 0.8103, 0.0016, 0.9297], ["O", 0.9857, 0.6274, 0.7545], ["Y", 0.9557, 0.3254, 0.6652], ["Y", 0.3473, 0.5115, 0.665], ["Y", 0.727, 0.483, 0.9221], ["B", 0.8549, 0.7715, 0.8819], ["O", 0.3498, 0.6316, 0.9632], ["O", 0.5357, 0.2756, 0.8006], ["O", 0.9301, 0.1914, 0.901], ["O", 0.3459, 0.2765, 0.7627], ["O", 0.9462, 0.7927, 0.6839], ["Y", 0.5811, 0.7489, 0.7352], ["Y", 0.6626, 0.7506, 0.8133], ["Y", 0.0475, 0.9496, 0.8245], ["O", 0.7345, 0.3674, 0.8456], ["O", 0.8527, 0.656, 0.6343], ["O", 0.283, 0.1004, 0.8344], ["Y", 0.8252, 0.4522, 0.7155], ["O", 0.629, 0.5376, 0.8187], ["O", 0.1584, 0.0758, 0.8922], ["O", 0.706, 0.632, 0.7409], ["O", 0.2731, 0.4631, 0.7937], ["O", 0.699, 0.4684, 0.6817], ["O", 0.3623, 0.4018, 0.8624], ["O", 0.6434, 0.9522, 0.7077], ["O", 0.8419, 0.8016, 0.8541], ["Y", 0.9114, 0.8145, 0.7565], ["O", 0.1185, 0.7877, 0.9619], ["O", 0.8786, 0.6589, 0.8867], ["O", 0.8047, 0.1566, 0.8376], ["O", 0.3725, 0.6913, 0.6391], ["O", 0.3378, 0.3424, 0.6902], ["B", 0.001, 0.6583, 0.9598], ["O", 0.9181, 0.5119, 0.801], ["Y", 0.0758, 0.6156, 0.8848], ["Y", 0.0298, 0.6716, 0.6592], ["B", 0.0438, 0.9189, 0.6943], ["Y", 0.4608, 0.8323, 0.9322], ["O", 0.6937, 0.8205, 0.6374], ["B", 0.296, 0.5371, 0.9055], ["Y", 0.1277, 0.2436, 0.7797], ["O", 0.2188, 0.8488, 0.6371], ["O", 0.1229, 0.4668, 0.8626], ["O", 0.4322, 0.9547, 0.962], ["O", 0.3656, 0.8922, 0.679], ["O", 0.1015, 0.0364, 0.7827], ["O", 0.8057, 0.1566, 0.639], ["B", 0.5483, 0.9959, 0.7747], ["Y", 0.1183, 0.2495, 0.876], ["O", 0.8766, 0.4204, 0.9066], ["Y", 0.7337, 0.1969, 0.8801], ["Y", 0.3381, 0.0869, 0.7881], ["O", 0.1756, 0.8552, 0.8], ["O", 0.2068, 0.4008, 0.9118], ["O", 0.0468, 0.008, 0.6355], ["O", 0.5158, 0.0231, 0.8007]]}, "definitions": "The barrier for holes is the channel's valence edge less the insulator's, and that for electrons is the insulator's conduction edge less the channel's. By our own rule, the glass's valence edge passes over one filled level for every 20 anions, which in oxides usually puts it 0.2 to 0.7 eV under the highest, and with nitrogen can put it further. Its conduction edge passes over up to as many empty levels that are spread over fewer than ten atoms.", "run_times": ["r²SCAN and HSE06 on the channel's crystal (4 atoms): 11 s on 16 vCPUs (Intel Xeon).", "melt, quench and vibrations of the glass with PET-MAD, 6 runs (100 atoms): 1,463 to 1,581 s each on 4 vCPUs (AMD EPYC).", "r²SCAN relaxation of the glass in the DFT code, 6 runs (100 atoms): 143 to 268 s each on 16 vCPUs (AMD EPYC).", "levels of the glass in the DFT code, once with HSE06 and twice with dielectric-dependent PBE0, 6 runs (100 atoms): 179 to 656 s each on 16 vCPUs (AMD EPYC, Intel Xeon).", "melt and quench of the insulator on the channel with PET-MAD, 10 runs (287 atoms): 721 to 3,861 s each on 16 vCPUs (AMD EPYC, Intel Xeon).", "r²SCAN relaxation of the stack in the DFT code, 10 runs (377 atoms): 347 to 742 s each on 16 vCPUs (AMD EPYC, Intel Xeon)."]}